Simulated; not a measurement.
{"formula": "Ca2MnRuO6", "space_group": "P2_1/c", "property": "band gap", "method": {"name": "HSE06, without phonons or spin–orbit coupling", "program": "dft", "known_error": "In our tests HSE06 and r²SCAN disagreed on which magnets are half-metals, as on Co₂MnSi and Co₂FeSi, and we have no test of one spin's gap against measurement."}, "notes": ["HSE06 exaggerates a metal's splitting of the spins, and can make a half-metal of one that really has no such gap, or no moments.", "The calculation keeps the crystal's symmetry, so it could miss a gap that needs orbitals or charges to order, or atoms to pair.", "Spin–orbit coupling, which is left out, can open a gap in a partly filled 4d or 5d shell.", "An atomic sphere holds only a third to three quarters of a 4d or 5d ion's spin.", "The remaining notes are on the crystal's structure and ground state.", "r²SCAN+U can choose the wrong magnetic order, or give one to a crystal that really has none."], "caution": "The crystal's structure or ground state is in some doubt; see the notes after the results.", "values": {"band_gap_eV": 0.0, "gap_of_one_spin_eV": 3.3, "sizes_of_the_largest_moments_within_atomic_spheres_μB": {"Mn": 3.24, "Ru": 1.53, "O": 0.11}}, "structure": {"cell": {"a": 5.358, "b": 5.511, "c": 9.216, "beta": 125.27}, "sites": [["Ca", "4e", 0.2623, 0.0531, 0.75], ["Mn", "2a", 0, 0, 0], ["Ru", "2d", 0.5, 0, 0.5], ["O", "4e", 0.1585, 0.0251, 0.2469], ["O", "4e", 0.254, 0.7038, 0.0467], ["O", "4e", 0.3455, 0.2088, 0.0464]], "relaxed_in": "r²SCAN+U (U = 1.7 eV on Mn)", "starting_structure": "a calculated one from the Materials Project"}, "ground_state": {"method": "r²SCAN+U", "program": "dft", "energy_above_hull_meV_per_atom": 0, "band_gap_eV": 0.0, "magnetic_order": "ferrimagnetic"}, "notes_on_the_results": {"notes": ["It is a half-metal in HSE06: the minority spin has a gap of 3.30 eV, with the Fermi level about 1.5 eV above the gap's lower edge.", "In r²SCAN+U it is a half-metal too.", "The remaining notes are on the crystal's structure and ground state.", "The crystal comes out as a metal with its U, which suits insulators: a U favours moments, and an order of charges or orbitals that would open a gap can be missed.", "The ground state leaves out spin–orbit coupling, which is strong on Ru, and can change or remove the moments, and with them the order and any gap."]}, "run_times": {"this_property": ["HSE06 single point with band energies, 2 runs (20 atoms, 64 k-points, bands at 3 k-points, spin-polarised): 2.0 to 2.5 min each on 16 vCPUs (AMD EPYC).", "PBEsol+U single point, 6 runs (20 atoms, 12 k-points, spin-polarised): 9 to 11 s each on 4 vCPUs (AMD EPYC), summing to 58 s.", "PBEsol+U search for the lowest filling of the orbitals (20 atoms, 12 k-points, spin-polarised, light settings): 18 s on 4 vCPUs (AMD EPYC).", "Together these used 77 vCPU-minutes."]}}